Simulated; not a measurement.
{"material": "amorphous SiO₂/largely crystalline HfO₂ with an oxide layer of 75% In and 25% Ca", "family": "dipole layers between amorphous silica and largely crystalline hafnia", "design": {"dopant": "Ca", "codopant": "In", "share": 75}, "added_cations_1e14_per_cm2": {"Ca": 1.81, "In": 5.44}, "method": "Learned potentials made this structure. NEP89 quenched the two films, and PET-MAD relaxed them, and then, with every mass set to 25 u, melted the middle of the stack at 5000 K, held it at 3200 K for 4.5 ps, cooled it to 1400 K in 9 ps and then to 100 K, and relaxed it. r²SCAN at 500 eV (PAW, Γ point, dipole correction) then relaxed it for up to 12 steps, towards 0.12 eV/Å. Atoms tagged 0 stayed where the potentials put them, and those tagged 2 moved as one body. The undoped stacks' and crystalline oxides' values were calculated beforehand in the DFT code, with the same PAW files. A threshold shift is the vacuum step of a blank, which is the same stack with a layer of HfO₂, less this stack's.", "check_against_measurements": "This method missed its check: for six elements, differences between mean shifts were 0.32 V off, where 0.25 was allowed and predicting no change gives 0.44. That supports a large change's direction, and not its size. The other quantities are unchecked. No measured shift was compared for Ca. No measured shift was compared for In.", "limits": "There is no silicon channel, gate metal or fixed charge, and the layer was put at the interface by hand. The potentials have no explicit long-range electrostatics. PET-MAD's energies favour large dipoles more than r²SCAN's do, so it probably exaggerates differences between layers. The slab's free faces can set its gap. The melt's height is fixed by an assumed volume for each oxide, which the added thickness mostly repeats.", "note": "This is one small glass. Its step scatters from glass to glass by 0.6 to 1.2 V, depending on the layer, so only the mean of many is a prediction. A state's shares are as the DFT code divides it among the atoms, and another division would give other shares.", "zero_of_the_shifts": "The blank only adds HfO₂ to HfO₂, which should shift nothing, yet its vacuum step lies 0.26 ± 0.05 V from that of the stack with no layer, for an unknown cause. So the zero of these shifts is unsure by about that much, and those from the blank were mostly more negative than the measured ones.", "threshold_shift_of_all_cells_V": {"mean": -0.485, "standard_error": 0.079, "cells": 127, "mean_from_the_stack_with_no_layer": -0.219}, "r2SCAN": {"vacuum_step_hafnia_less_silica_eV": -1.136, "slab_gap_eV": 2.915, "highest_filled_state_shares": {"Si": 0.0, "O": 0.96, "Hf": 0.04, "In": 0.0, "Ca": 0.0}, "lowest_empty_state_shares": {"Si": 0.04, "O": 0.57, "Hf": 0.05, "In": 0.32, "Ca": 0.02}, "threshold_shift_V": -0.257, "largest_force_left_eV_per_angstrom": 0.103, "dopants": {"Ca": {"effective_coordination_number": 4.99, "oxygen_bond_angstrom": 2.359, "share_of_its_oxygens_on_Si": 0.5, "share_of_its_oxygens_on_Hf": 0.5}, "In": {"effective_coordination_number": 4.57, "oxygen_bond_angstrom": 2.119, "share_of_its_oxygens_on_Si": 0.56, "share_of_its_oxygens_on_Hf": 0.56}}, "Si_O_Si_bridges": 39, "oxygens_on_one_Si": 18, "O_O_bonds": 0}, "structure_from_the_learned_potentials": {"cell_angstrom": [10.5, 10.5, 29.0], "elements": "Si O O O O O O O O O Si Si O Si O O O O O Si O O Si Si Si O O Si O O O O O Si Si Si Si O O O Si O Si O O Si O Si O O O O O O O Si Si O O Si O Si Si O O Si O O O O O Si Hf Hf O Hf Hf O O O Hf O Hf O O O O O O O O O O O Hf Hf O O O O O O O O O O O Hf O O O Hf O Hf Hf O Hf O O Hf O Hf Hf O O Hf O O Hf O O Hf Hf O Hf O O O Hf O Hf O O Hf In O In O O O O Ca In O Ca O In In O In O O O", "tags": "0100100000001111101000011001101000111101010101101010101100100110000111101112121222122222222111221122211212211212121112121222111221112121111212211111111111111111111", "positions_angstrom": [[1.001, 0.464, 6.258], [0.531, 9.384, 10.25], [0.733, 9.462, 5.631], [10.414, 1.648, 5.916], [0.808, 3.704, 11.285], [9.079, 9.995, 8.595], [3.467, 5.588, 7.47], [7.79, 6.24, 5.27], [2.524, 7.428, 5.645], [0.857, 7.606, 7.583], [3.625, 1.691, 6.721], [9.263, 5.832, 5.852], [8.612, 5.7, 15.661], [3.344, 0.331, 11.809], [7.238, 1.392, 12.689], [7.664, 3.953, 12.088], [7.153, 6.453, 11.58], [1.061, 4.887, 7.819], [0.099, 9.71, 12.896], [0.24, 6.236, 8.212], [2.949, 3.075, 7.208], [9.174, 3.035, 7.949], [0.988, 7.881, 5.98], [7.086, 4.975, 10.945], [4.355, 3.653, 10.495], [4.939, 6.402, 5.321], [7.831, 2.153, 5.892], [8.098, 2.398, 11.765], [0.236, 6.373, 9.777], [4.55, 7.909, 7.402], [4.926, 2.241, 9.917], [6.599, 3.22, 7.949], [0.977, 0.293, 7.863], [2.572, 4.368, 8.082], [9.895, 1.653, 16.433], [0.052, 10.49, 9.154], [0.18, 8.607, 11.646], [7.357, 9.023, 10.457], [10.41, 6.859, 5.26], [5.58, 8.253, 12.246], [3.802, 6.824, 6.437], [7.902, 2.294, 10.159], [9.294, 2.764, 6.326], [8.05, 4.822, 9.654], [5.089, 1.95, 6.054], [6.404, 7.803, 10.968], [3.085, 4.141, 9.614], [7.906, 3.385, 8.926], [1.386, 7.547, 12.143], [3.947, 0.714, 7.955], [4.637, 1.017, 12.67], [9.305, 6.053, 7.477], [0.108, 1.419, 9.928], [6.349, 5.993, 7.432], [9.402, 7.665, 11.707], [10.17, 5.944, 15.104], [7.565, 9.588, 8.925], [6.233, 4.165, 5.495], [2.029, 1.318, 11.69], [6.339, 5.727, 5.825], [6.504, 0.295, 8.7], [4.942, 0.757, 9.232], [0.637, 2.14, 11.275], [2.498, 0.951, 5.81], [7.126, 8.416, 7.906], [6.422, 2.822, 6.362], [9.533, 4.225, 5.6], [9.67, 1.951, 12.213], [5.567, 7.274, 9.709], [5.616, 4.666, 10.402], [4.136, 10.411, 10.406], [5.906, 7.376, 8.137], [1.821, 3.617, 19.353], [2.625, 1.853, 16.553], [2.541, 3.673, 17.32], [8.784, 6.994, 23.311], [5.237, 8.002, 19.646], [1.781, 8.249, 21.727], [2.05, 1.715, 18.767], [1.784, 0.274, 21.922], [3.533, 9.661, 22.211], [5.283, 8.249, 21.729], [4.948, 2.803, 13.628], [0.036, 5.845, 23.735], [3.533, 3.038, 23.682], [8.784, 5.522, 21.925], [0.033, 8.284, 23.684], [5.282, 2.998, 21.726], [7.029, 3.037, 23.681], [7.033, 8.287, 23.687], [3.535, 0.598, 23.735], [1.765, 9.62, 15.642], [3.593, 4.136, 20.082], [7.239, 4.249, 17.756], [3.534, 4.41, 22.211], [0.033, 9.659, 22.213], [0.838, 1.738, 15.777], [1.804, 5.614, 18.666], [0.034, 3.036, 23.68], [7.032, 0.597, 23.74], [1.784, 2.999, 21.726], [8.132, 1.574, 19.304], [10.295, 9.53, 20.077], [3.534, 5.847, 23.738], [7.24, 9.315, 19.978], [8.782, 8.249, 21.729], [5.285, 0.273, 21.921], [8.812, 10.295, 19.085], [4.653, 5.358, 17.45], [5.282, 5.524, 21.922], [8.945, 8.357, 18.018], [7.033, 9.66, 22.215], [5.107, 2.322, 18.505], [1.785, 6.994, 23.309], [5.337, 4.157, 18.96], [5.105, 8.207, 17.669], [8.588, 3.42, 19.272], [8.782, 0.273, 21.926], [3.791, 9.569, 20.059], [5.284, 1.745, 23.309], [6.85, 6.73, 19.326], [8.783, 1.745, 23.311], [5.283, 6.995, 23.311], [7.032, 5.848, 23.735], [1.924, 8.162, 17.903], [5.646, 9.814, 13.405], [7.003, 4.24, 20.165], [0.034, 0.597, 23.736], [1.784, 1.746, 23.309], [3.704, 6.882, 19.962], [10.429, 3.948, 19.97], [1.777, 7.354, 19.738], [7.032, 4.41, 22.211], [9.744, 0.227, 17.239], [0.034, 4.41, 22.21], [3.676, 0.278, 17.216], [10.396, 6.689, 19.971], [3.669, 2.458, 14.993], [8.657, 7.48, 19.833], [1.786, 5.524, 21.919], [2.66, 5.652, 16.882], [3.529, 8.288, 23.681], [8.782, 2.999, 21.727], [3.605, 8.899, 16.519], [0.317, 5.685, 11.649], [4.061, 3.658, 12.086], [1.872, 8.42, 13.968], [10.288, 7.616, 15.083], [4.86, 9.345, 15.048], [3.191, 9.562, 12.759], [0.879, 5.323, 15.918], [8.304, 7.284, 13.509], [7.901, 3.673, 15.87], [10.015, 5.512, 13.547], [6.643, 6.476, 17.065], [9.485, 2.951, 17.319], [3.938, 0.878, 19.237], [0.203, 8.784, 16.818], [3.016, 7.16, 15.489], [8.986, 0.341, 13.59], [7.546, 9.412, 13.934], [8.786, 1.704, 15.211], [6.331, 3.723, 14.609]]}, "structure_after_r2SCAN": {"cell_angstrom": [10.5, 10.5, 29.0], "elements": "Si O O O O O O O O O Si Si O Si O O O O O Si O O Si Si Si O O Si O O O O O Si Si Si Si O O O Si O Si O O Si O Si O O O O O O O Si Si O O Si O Si Si O O Si O O O O O Si Hf Hf O Hf Hf O O O Hf O Hf O O O O O O O O O O O Hf Hf O O O O O O O O O O O Hf O O O Hf O Hf Hf O Hf O O Hf O Hf Hf O O Hf O O Hf O O Hf Hf O Hf O O O Hf O Hf O O Hf In O In O O O O Ca In O Ca O In In O In O O O", "tags": "0100100000001111101000011001101000111101010101101010101100100110000111101112121222122222222111221122211212211212121112121222111221112121111212211111111111111111111", "positions_angstrom": [[1.001, 0.464, 6.258], [0.55, 9.371, 10.222], [0.733, 9.462, 5.631], [10.414, 1.648, 5.916], [0.823, 3.718, 11.261], [9.079, 9.995, 8.595], [3.467, 5.588, 7.47], [7.79, 6.24, 5.27], [2.524, 7.428, 5.645], [0.857, 7.606, 7.583], [3.625, 1.691, 6.721], [9.263, 5.832, 5.852], [8.617, 5.772, 15.586], [3.385, 0.376, 11.835], [7.319, 1.175, 12.571], [7.603, 3.846, 12.086], [7.169, 6.416, 11.592], [1.061, 4.887, 7.819], [0.212, 9.75, 12.86], [0.24, 6.236, 8.212], [2.949, 3.075, 7.208], [9.174, 3.035, 7.949], [0.988, 7.881, 5.98], [7.089, 4.932, 10.965], [4.348, 3.685, 10.475], [4.939, 6.402, 5.321], [7.831, 2.153, 5.892], [8.105, 2.312, 11.732], [0.21, 6.373, 9.777], [4.55, 7.909, 7.402], [4.914, 2.271, 9.898], [6.599, 3.22, 7.949], [0.977, 0.293, 7.863], [2.572, 4.368, 8.082], [9.859, 1.706, 16.406], [0.054, 10.486, 9.152], [0.228, 8.617, 11.635], [7.393, 9.018, 10.452], [10.41, 6.859, 5.26], [5.732, 8.313, 12.304], [3.802, 6.824, 6.437], [7.914, 2.258, 10.126], [9.294, 2.764, 6.326], [8.07, 4.799, 9.685], [5.089, 1.95, 6.054], [6.456, 7.794, 10.983], [3.078, 4.163, 9.604], [7.906, 3.385, 8.926], [1.432, 7.557, 12.119], [3.947, 0.714, 7.955], [4.644, 1.121, 12.713], [9.305, 6.053, 7.477], [0.12, 1.409, 9.934], [6.349, 5.993, 7.432], [9.429, 7.71, 11.738], [10.199, 6.025, 15.092], [7.565, 9.588, 8.925], [6.233, 4.165, 5.495], [2.072, 1.359, 11.673], [6.339, 5.727, 5.825], [6.504, 0.295, 8.7], [4.952, 0.778, 9.231], [0.66, 2.153, 11.266], [2.498, 0.951, 5.81], [7.126, 8.416, 7.906], [6.422, 2.822, 6.362], [9.533, 4.225, 5.6], [9.694, 1.965, 12.203], [5.593, 7.291, 9.725], [5.626, 4.675, 10.385], [4.211, 10.445, 10.449], [5.906, 7.376, 8.137], [1.87, 3.713, 19.363], [2.576, 1.99, 16.593], [2.526, 3.832, 17.327], [8.822, 7.061, 23.299], [5.239, 8.125, 19.623], [1.818, 8.316, 21.714], [2.124, 1.812, 18.754], [1.821, 0.341, 21.909], [3.57, 9.728, 22.198], [5.32, 8.316, 21.716], [4.782, 2.921, 13.646], [0.074, 5.912, 23.722], [3.57, 3.105, 23.67], [8.821, 5.589, 21.913], [0.071, 8.351, 23.671], [5.319, 3.065, 21.713], [7.066, 3.104, 23.669], [7.07, 8.354, 23.674], [3.572, 0.665, 23.723], [1.807, 9.688, 15.641], [3.654, 4.209, 20.077], [7.261, 4.405, 17.735], [3.571, 4.476, 22.198], [0.071, 9.726, 22.201], [0.813, 1.82, 15.78], [1.834, 5.692, 18.744], [0.071, 3.103, 23.667], [7.07, 0.664, 23.728], [1.821, 3.066, 21.713], [8.208, 1.636, 19.301], [10.354, 9.579, 20.041], [3.571, 5.914, 23.725], [7.27, 9.382, 19.962], [8.82, 8.316, 21.716], [5.322, 0.34, 21.909], [8.851, 10.346, 19.068], [4.664, 5.523, 17.459], [5.32, 5.59, 21.91], [8.963, 8.396, 17.994], [7.07, 9.727, 22.203], [5.191, 2.477, 18.443], [1.822, 7.061, 23.296], [5.388, 4.311, 18.948], [5.146, 8.363, 17.632], [8.624, 3.492, 19.251], [8.82, 0.34, 21.914], [3.851, 9.709, 20.027], [5.321, 1.812, 23.297], [6.829, 6.807, 19.322], [8.82, 1.812, 23.298], [5.32, 7.062, 23.299], [7.069, 5.915, 23.723], [1.987, 8.1, 17.822], [5.888, 9.971, 13.336], [7.054, 4.312, 20.149], [0.071, 0.664, 23.724], [1.822, 1.813, 23.296], [3.718, 7.004, 19.952], [10.456, 3.996, 19.949], [1.777, 7.442, 19.732], [7.069, 4.477, 22.198], [9.751, 0.284, 17.223], [0.072, 4.477, 22.197], [3.722, 0.424, 17.158], [10.396, 6.758, 19.966], [3.49, 2.664, 14.984], [8.661, 7.534, 19.828], [1.823, 5.591, 21.906], [2.67, 5.856, 16.939], [3.567, 8.355, 23.668], [8.82, 3.066, 21.714], [3.74, 9.072, 16.392], [0.37, 5.701, 11.647], [3.99, 3.748, 12.047], [1.913, 8.467, 13.952], [10.311, 7.694, 15.037], [5.008, 9.598, 14.974], [3.213, 9.593, 12.74], [0.898, 5.484, 15.972], [8.305, 7.292, 13.514], [7.865, 3.753, 15.859], [10.097, 5.538, 13.547], [6.704, 6.634, 17.065], [9.428, 3.011, 17.272], [4.049, 1.012, 19.182], [0.248, 8.83, 16.798], [3.123, 7.288, 15.429], [9.128, 0.34, 13.623], [7.691, 9.416, 14.013], [8.775, 1.726, 15.173], [6.311, 3.616, 14.587]]}, "run_times": ["melt and quench of 2 cells with the learned potential PET-MAD, 64 runs (163 atoms): 2,152 to 5,158 s each on 4 vCPUs (AMD EPYC, Intel Xeon).", "r²SCAN relaxation, 127 runs (163 atoms): 127 to 1,056 s each on 16 vCPUs (AMD EPYC, Intel Xeon).", "HSE06 single point, 4 runs (163 atoms): 449 to 488 s each on 16 vCPUs (AMD EPYC)."]}